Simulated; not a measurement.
{"material": "amorphous Sb₄₀Se₃₁Te₂₉", "family": "selector and phase-change alloys", "design": {"base": "Sb", "second": "Te", "second_percent": 29, "third": "Se", "third_percent": 31, "fourth": null, "fourth_percent": 0}, "nominal_atomic_percent": {"Sb": 40.0, "Se": 31.0, "Te": 29.0}, "method": "One cell of this glass, which learned potentials quenched from the melt and DFT then relaxed. One cell's values scatter about the glass's. The melts were cooled under a load, which was chosen to bring six trial glasses near their measured densities. So fast a quench leaves more disorder than a real glass has, and the composition may really crystallise or unmix. VASP then calculated the cells in r²SCAN+rVV10 at one k-point, without spin. A cell counts as relaxed if no force is over 0.15 eV/Å. A learned potential proposes how the ions follow a strain or a field, and directions in which it slides are pinned. That can leave one cell's modulus a fifth too high. The moduli are Voigt's averages, an upper bound. Neighbours are counted within 0.4 Å of the sum of their covalent radii but not across four-membered rings, and their means are over the atoms. The mean bond length averages each kind of bond's median. The formation energy is from the elements' crystals and molecules, whose runs had their own cutoff and k-meshes, with no correction. The electrons' responses are plain r²SCAN's. The spectrum is of independent electrons on a finer mesh, with the empty bands raised by HSE06's shift. Tauc's line is fitted where α is 100,000 to 400,000 per cm. The index is at 1550 nm, from that spectrum alone. The index leaves out the defects' absorption, below the Tauc gap or under 0.25 eV in r²SCAN. A nearly gapless cell's index can be a fifth from the others'.", "check_against_measurements": {"summary": "Against measurements on chalcogenide films and glasses, this method's mean error, and its root-mean-square error in a change, were: density 3% low and 4% (32 cases, and 1 with no value); Young's modulus 14% low and 20% (32 cases); index 7% high and 11% (18 cases); dielectric constant κ 4% high and 24% (8 cases, and 2 with no value); Tauc gap 22% low and 29% (27 cases). Over amorphous materials of all sorts, they were 1% high and 2% for 50 bond lengths, and 1% high and 13% for 53 coordination numbers. Between like materials the Tauc gap did no better than predicting no change. There were too few cases to judge dielectric constant κ. No formation energy or thermal conductivity was compared.", "properties": {"density": {"bar": "met", "least_change_taken_as_resolved": "10%"}, "Young's modulus": {"bar": "missed, with an error in a change of 20%, against a bar of 13% and 44% for predicting no change", "least_change_taken_as_resolved": "22%"}, "refractive index": {"bar": "missed, with an error in a change of 11%, against a bar of 3.5% and 22% for predicting no change", "least_change_taken_as_resolved": "13%"}, "mean bond length": {"bar": "missed, with an error in a change of 2.7% among films, against a bar of 2% and 22% for predicting no change", "least_change_taken_as_resolved": "4%"}, "mean coordination number": {"bar": "missed, with an error in a change of 13% (15% among films), against a bar of 10% and 69% for predicting no change", "least_change_taken_as_resolved": "17%"}}, "failed": {"Tauc gap, between like materials": "an error in a change of 29%, against a bar of 9% and 24% for predicting no change"}}, "atoms_in_the_cell": {"Sb": 40, "Se": 31, "Te": 29}, "density_g_per_cm3": 5.543, "youngs_modulus_gpa": 19.153, "mean_coordination": 2.6, "mean_bond_length_angstrom": 2.768, "formation_energy_ev_per_atom": -0.094, "bulk_modulus_gpa": 16.102, "shear_modulus_gpa": 7.357, "failures": [], "structure_from_the_learned_potential": {"cubic_cell_side_angstrom": 14.712, "positions_angstrom": {"Sb": [[0.338, 13.302, 3.999], [11.226, 5.923, 11.767], [10.119, 1.744, 5.361], [14.708, 13.511, 10.993], [1.188, 4.563, 3.831], [2.62, 7.476, 5.255], [10.738, 12.82, 12.351], [10.396, 13.42, 7.131], [13.78, 7.565, 2.688], [8.053, 12.459, 0.639], [10.291, 6.474, 4.903], [9.598, 1.59, 0.932], [4.778, 10.833, 3.382], [11.872, 10.497, 4.813], [12.505, 2.803, 13.719], [13.674, 12.137, 0.621], [9.479, 1.948, 9.507], [12.811, 9.123, 12.782], [4.163, 2.434, 5.581], [13.353, 3.768, 6.556], [3.655, 5.987, 10.082], [4.127, 12.956, 13.04], [1.846, 8.939, 13.092], [14.104, 9.81, 9.121], [8.084, 10.24, 6.254], [7.631, 6.279, 12.131], [6.241, 3.63, 14.126], [6.498, 14.509, 3.607], [9.782, 5.913, 0.569], [6.122, 9.227, 14.339], [1.339, 10.58, 3.874], [6.913, 4.112, 3.215], [12.934, 7.253, 8.645], [3.491, 2.035, 10.97], [1.044, 0.425, 7.519], [0.274, 4.761, 11.995], [7.386, 13.467, 10.317], [3.401, 12.335, 10.344], [3.162, 1.539, 1.894], [6.843, 6.092, 7.217]], "Se": [[14.684, 9.761, 1.353], [12.9, 14.273, 12.775], [6.548, 2.043, 1.547], [6.999, 11.372, 13.123], [12.612, 1.329, 5.4], [11.128, 14.655, 9.384], [2.866, 9.782, 10.841], [1.763, 4.106, 9.93], [0.005, 1.142, 9.772], [12.21, 1.327, 1.113], [4.888, 8.455, 4.451], [1.154, 2.861, 6.555], [0.399, 2.565, 13.384], [5.658, 13.335, 1.395], [9.025, 11.544, 8.358], [9.036, 14.503, 13.544], [5.698, 11.789, 9.297], [14.684, 10.981, 12.837], [7.67, 6.864, 4.832], [6.634, 5.781, 0.783], [3.924, 3.797, 3.239], [0.082, 6.142, 7.351], [14.57, 7.781, 10.948], [1.771, 14.274, 12.797], [12.683, 12.785, 3.096], [9.569, 11.78, 4.633], [6.785, 2.512, 5.46], [9.207, 7.883, 13.584], [13.177, 4.846, 4.118], [14.398, 8.841, 4.984], [3.688, 0.131, 4.261]], "Te": [[2.217, 8.89, 7.72], [5.686, 8.213, 11.253], [7.353, 0.625, 8.194], [9.535, 3.916, 13.023], [3.759, 0.572, 8.359], [11.003, 10.987, 14.571], [1.644, 13.364, 1.508], [0.526, 2.214, 2.478], [9.209, 6.492, 9.827], [3.91, 6.526, 12.921], [2.417, 11.369, 6.59], [10.542, 8.178, 2.662], [9.456, 14.278, 2.875], [12.735, 3.967, 10.419], [11.549, 10.138, 10.501], [3.411, 3.422, 14.019], [10.001, 3.812, 7.391], [6.32, 8.683, 8.206], [10.735, 8.589, 6.819], [5.768, 0.438, 12.081], [9.846, 3.726, 3.176], [7.251, 9.909, 2.261], [4.077, 5.474, 6.757], [1.648, 6.576, 1.874], [5.578, 3.905, 10.18], [12.96, 12.106, 7.0], [6.003, 12.317, 5.583], [12.696, 5.505, 0.092], [3.545, 10.283, 0.271]]}}, "structure_relaxed_by_dft": {"cubic_cell_side_angstrom": 14.889, "positions_angstrom": {"Sb": [[0.195, 13.256, 3.984], [11.449, 6.288, 11.911], [10.427, 1.808, 5.652], [14.668, 13.952, 10.973], [1.486, 4.521, 3.902], [2.873, 7.715, 5.539], [10.794, 13.048, 12.343], [10.153, 13.396, 7.091], [14.041, 7.414, 2.954], [8.118, 12.383, 0.714], [10.429, 6.255, 5.121], [9.763, 1.452, 0.862], [4.941, 11.041, 3.648], [11.926, 10.557, 4.836], [12.534, 2.923, 13.973], [13.826, 12.334, 0.503], [9.361, 1.646, 9.685], [13.14, 9.44, 12.658], [4.377, 2.403, 5.514], [13.755, 4.134, 6.756], [3.688, 5.873, 10.262], [3.645, 13.09, 12.553], [1.662, 9.179, 13.879], [14.555, 10.158, 8.924], [8.141, 10.067, 6.412], [7.913, 6.688, 12.421], [6.38, 3.574, 14.289], [6.758, 14.676, 3.558], [10.038, 5.956, 0.769], [6.128, 9.204, 14.594], [1.277, 10.574, 3.663], [7.154, 4.097, 3.192], [13.449, 7.518, 8.655], [3.525, 2.086, 11.345], [0.662, 0.563, 7.515], [0.163, 5.001, 12.145], [7.258, 13.392, 10.234], [3.08, 12.714, 9.745], [3.075, 1.182, 1.981], [6.991, 5.943, 7.392]], "Se": [[14.683, 9.914, 1.266], [12.889, 14.568, 12.778], [6.654, 2.038, 1.539], [7.153, 11.293, 13.377], [12.948, 1.679, 5.501], [11.049, 14.593, 9.362], [2.835, 9.983, 11.568], [1.719, 4.137, 10.214], [14.482, 1.353, 9.741], [12.403, 1.271, 1.053], [5.174, 8.678, 4.753], [1.255, 3.016, 6.81], [0.211, 2.8, 13.567], [5.828, 13.439, 1.399], [8.993, 11.482, 8.51], [9.141, 14.642, 13.697], [5.448, 11.783, 9.295], [0.202, 11.221, 12.866], [7.834, 6.68, 5.007], [6.697, 5.746, 0.677], [4.028, 3.664, 3.26], [0.454, 6.321, 7.42], [0.086, 8.139, 10.751], [1.593, 14.727, 12.761], [12.767, 12.857, 2.896], [9.609, 11.751, 4.693], [6.979, 2.507, 5.388], [9.526, 8.014, 14.077], [13.507, 5.029, 4.224], [14.657, 8.932, 5.058], [3.784, 0.079, 4.272]], "Te": [[2.585, 9.381, 7.885], [5.034, 8.713, 11.755], [7.319, 0.415, 8.14], [9.516, 4.359, 12.839], [3.388, 0.394, 8.54], [11.317, 11.153, 14.492], [1.74, 13.441, 1.607], [0.549, 2.171, 2.665], [9.448, 7.214, 10.102], [3.886, 6.356, 13.077], [2.536, 11.615, 6.281], [10.616, 7.935, 2.865], [9.642, 14.437, 2.949], [12.844, 4.308, 10.476], [12.015, 10.615, 10.397], [3.484, 3.439, 14.076], [10.131, 3.673, 7.855], [6.701, 8.478, 8.517], [10.798, 8.703, 6.832], [5.679, 0.217, 12.176], [10.05, 3.623, 3.35], [7.341, 10.024, 2.368], [4.223, 5.518, 6.792], [1.786, 6.659, 2.052], [5.617, 3.771, 10.312], [12.86, 12.328, 6.936], [6.323, 12.593, 5.631], [12.87, 5.504, 0.3], [3.691, 10.334, 0.557]]}}, "run_times": ["melt and quench on a learned NEP in LAMMPS, and an anneal on PET-MAD-S 1.6, 6 runs (100 atoms): 837 to 2,028 s each on 4 vCPUs (AMD EPYC, Intel Xeon).", "r²SCAN+rVV10 relaxation in VASP, 5 runs (100 atoms): 741 to 2,403 s each on 16 vCPUs (AMD EPYC, Intel Xeon).", "r²SCAN response to a field in VASP, 2 runs (100 atoms): 2,993 to 20,993 s each on 16 vCPUs (AMD EPYC).", "r²SCAN+rVV10 force constants in VASP, 2 runs (100 atoms): 716 to 1,080 s each on 16 vCPUs (AMD EPYC).", "r²SCAN+rVV10 elastic constants in VASP, 5 runs (100 atoms): 1,078 to 1,987 s each on 16 vCPUs (AMD EPYC).", "HSE06 levels in VASP, 3 runs (100 atoms): 226 to 389 s each on 16 vCPUs (AMD EPYC, Intel Xeon).", "r²SCAN optical spectrum in VASP, 3 runs (100 atoms): 738 to 1,004 s each on 16 vCPUs (AMD EPYC).", "r²SCAN response to a field in VASP, with no result: 5,368 s on 16 vCPUs (Intel Xeon)."]}